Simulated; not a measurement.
{"formula": "RuO(SO4)", "space_group": "C2/c", "property": "dielectric response", "method": {"name": "r²SCAN finite displacements for the vibrations and the Born charges, by forces and Berry phases, and HSE06 perturbation theory for the electronic permittivity, at 0 K, in its magnetic order", "program": "dft", "known_error": "In our tests of this method on magnetic insulators in which HSE06 gave a value, most of them with a U, the electronic permittivity was typically 5% from the measured one (12 crystals, whose mean errors reached 10%), and the static one typically 7% (15, many measured at room temperature, whose mean errors reached 21%), but no tested crystal had a moment on a 4d or 5d metal."}, "notes": ["The indices and the reflectance, at normal incidence, hold well below the gap and above the vibrations, and the polarisability is by Clausius and Mossotti's relation. A single permittivity is a mean over directions, and the single index and the reflectance follow from the mean electronic permittivity. The principal indices are listed lowest first, and the birefringence is their spread.", "Tensors have x along a and y in the plane of a and b, and a Born tensor is that of the atom at its site's listed position, with a row for each direction of the field. An element's sites are numbered in the structure's order.", "The listed frequencies are harmonic, at Γ and transverse, with each degenerate set given once. Stability away from Γ wasn't calculated.", "The remaining notes are on the crystal's structure and ground state.", "r²SCAN can choose the wrong magnetic order, or give one to a crystal that really has none."], "caution": "Some of these results are doubtful; see the notes after them.", "structure": {"cell": {"a": 7.299, "b": 7.083, "c": 7.156, "beta": 119.5}, "sites": [["Ru", "4a", 0, 0, 0], ["S", "4e", 0, 0.3949, 0.25], ["O", "4e", 0, 0.9433, 0.25], ["O", "8f", 0.0139, 0.2803, 0.4292], ["O", "8f", 0.1807, 0.4734, 0.8326]], "relaxed_in": "r²SCAN", "starting_structure": "a calculated one from the Alexandria database"}, "values": {"static_permittivity": 22.1, "electronic_permittivity": 9.14, "ionic_permittivity": 13.0, "refractive_index": 3.02, "principal_refractive_indices": [1.869, 2.001, 4.465], "birefringence": 2.596, "reflectance_below_the_gap": 0.253, "electronic_polarisability_Å3_per_formula_unit": 14.0, "static_permittivity_tensor": [[18.9, 0, -18.6], [0, 6.27, 0], [-18.6, 0, 41.2]], "electronic_permittivity_tensor": [[7.89, 0, -6.84], [0, 3.49, 0], [-6.84, 0, 16.1]], "born_charges_e": [{"site": "Ru", "mean": 8.15, "tensor": [[7.21, 0.8, -5.49], [-0.81, 3.31, -0.05], [-5.38, -2.01, 13.93]]}, {"site": "S", "mean": 4.75, "tensor": [[5.01, 0, 0.22], [0, 4.74, 0], [0.62, 0, 4.5]]}, {"site": "O1", "mean": -5.21, "tensor": [[-3.89, 0, 5.8], [0, -0.7, 0], [5.67, 0, -11.03]]}, {"site": "O2", "mean": -1.81, "tensor": [[-1.12, -0.51, 0.71], [-0.57, -2.33, 1.15], [0.57, 0.77, -1.98]]}, {"site": "O3", "mean": -2.04, "tensor": [[-3.04, 1.08, -0.97], [0.75, -1.34, 0.33], [-1.02, 0.65, -1.72]]}], "infrared_active_frequencies_cm-1": [106, 146, 190, 226, 228, 305, 323, 347, 370, 381, 420, 429, 540, 544, 615, 624, 676, 1016, 1023, 1050, 1075], "permittivity_that_each_adds": [0.09, 0.14, 0.33, 0.12, 1.76, 0.0, 0.36, 0.34, 0.33, 0.03, 0.0, 0.26, 0.02, 0.03, 5.48, 2.71, 0.02, 0.46, 0.03, 0.2, 0.27], "other_optical_frequencies_cm-1": [93, 149, 162, 237, 247, 342, 347, 373, 395, 525, 533, 638, 661, 822, 1036, 1069, 1117, 1138], "highest_polar_longitudinal_frequency_cm-1": 1210}, "ground_state": {"method": "r²SCAN", "program": "dft", "energy_above_hull_meV_per_atom": 9, "magnetic_order": "antiferromagnetic"}, "notes_on_the_results": {"notes": ["Those differ slightly, which adds to the error of any difference between the runs, and can by itself fail a check.", "Perturbation theory here doesn't take r²SCAN with spin, so the electronic permittivity is HSE06's, on the same structure. The field's k-mesh was a little too coarse. So HSE06's response is corrected by half of the change that PBEsol+U shows from that mesh to a converged one, since HSE06's electronic permittivity changed by about that share in our tests. Uncorrected, the mean electronic permittivity is 9.13.", "Of the 13.0 that the ions add to the mean permittivity, 5.48 comes from the vibration at 615 cm⁻¹ (kinetic energy 76% O and 14% S), 2.71 from that at 624 cm⁻¹ (78% O and 16% S) and 1.76 from that at 228 cm⁻¹ (44% O, 44% Ru and 12% S). The lowest vibration that adds 0.1 or more is at 146 cm⁻¹ (51% Ru and 45% O), and adds 0.14. The polar vibrations' mean frequency, weighted by what each adds and taken over inverse squares, is 390 cm⁻¹. That leaves out those under 146 cm⁻¹, which together add only 0.09.", "The lowest optical vibration's kinetic energy is 88% O and 12% S, and the highest one's 61% O and 39% S.", "Where the gap without exact exchange is narrow or closed, as it is here, HSE06's electronic permittivity can be far off.", "Whether it has a gap depends on its magnetic state, since it is a metal in at least one other that was tried.", "The structure's symmetry forbids piezoelectricity.", "For comparison, the crystal was relaxed again and calculated wholly in PBEsol, with a U of 3.5 eV on Ru. Its volume there is 0.6% larger. Its gap on the k-mesh is then 1.27 eV. That gives a mean electronic permittivity of 11.05 and a static one of 19.4, with the lowest vibration at 91 cm⁻¹. That relaxation, and any run in PBEsol with phonons or Berry phases, count in this record's times, but not in its values.", "The remaining notes are on the crystal's structure and ground state.", "The crystal lies 9 meV per atom above another structure of this formula, one from our own calculations in space group C2/c too but with its atoms arranged differently.", "Without a U, the gap in r²SCAN of a compound with moments on an open d shell can be several times too narrow.", "The ground state leaves out spin–orbit coupling, which is strong on Ru, and can change or remove the moments, and with them the order and any gap."]}, "run_times": {"this_property": ["r²SCAN finite-difference Γ-point phonons with their ground state (28 atoms, 72 k-points, spin-polarised): 4.4 min on 16 vCPUs (AMD EPYC).", "r²SCAN single point with Berry-phase polarisation, 22 runs (28 atoms, 180 k-points, spin-polarised): 14 s to 2.1 min each on 16 vCPUs, summing to 26 min.", "HSE06 single point (28 atoms, 3×3×3 k-mesh, spin-polarised): 38 s on 16 vCPUs (Intel Xeon).", "HSE06 DFPT permittivity and Born charges with their ground state (28 atoms, 3×3×3 k-mesh, spin-polarised): 28 min on 32 vCPUs (AMD EPYC).", "PBEsol+U single point, 2 runs (28 atoms, 32 k-points, spin-polarised): 18 to 20 s each on 4 vCPUs (AMD EPYC).", "PBEsol+U single point, 2 runs (28 atoms, 120 k-points, spin-polarised): 12 to 13 s each on 16 vCPUs.", "PBEsol+U search for the lowest filling of the orbitals (28 atoms, 8 k-points, spin-polarised, light settings): 27 s on 4 vCPUs (AMD EPYC).", "PBEsol+U single point with band energies, 4 runs (28 atoms, 120 k-points, spin-polarised): from 10 s (bands at 21 k-points) to 28 s (bands at 85 k-points) on 16 vCPUs (AMD EPYC), summing to 70 s.", "PBEsol+U DFPT permittivity and Born charges with their ground state (28 atoms, 3×3×3 k-mesh, spin-polarised): 2.5 min on 16 vCPUs (Intel Xeon).", "PBEsol+U DFPT permittivity and Born charges with their ground state (28 atoms, 72 k-points, 7×7×7 k-mesh for the density and further k-points of its own for the field's response, spin-polarised): 3.8 min on 32 vCPUs (Intel Xeon).", "PBEsol+U relaxation (28 atoms, 32 k-points, spin-polarised, 8 steps): 18 s on 16 vCPUs (AMD EPYC).", "PBEsol+U DFPT Γ-point phonons, permittivity and Born charges with their ground state (28 atoms, 72 k-points, 7×7×7 k-mesh for the density and further k-points of its own for the field's response, spin-polarised): 3.3 min on 32 vCPUs (AMD EPYC).", "Together these used 28 vCPU-hours."]}}